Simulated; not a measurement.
{"material": "amorphous SiO₂/largely crystalline HfO₂ with an oxide layer of 50% Mg and 50% Sc", "family": "dipole layers between amorphous silica and largely crystalline hafnia", "design": {"dopant": "Sc", "codopant": "Mg", "share": 50}, "added_cations_1e14_per_cm2": {"Mg": 3.63, "Sc": 3.63}, "method": "Learned potentials made this structure. NEP89 quenched the two films, and PET-MAD relaxed them, and then, with every mass set to 25 u, melted the middle of the stack at 5000 K, held it at 3200 K for 4.5 ps, cooled it to 1400 K in 9 ps and then to 100 K, and relaxed it. r²SCAN at 500 eV (PAW, Γ point, dipole correction) then relaxed it for up to 12 steps, towards 0.12 eV/Å. Atoms tagged 0 stayed where the potentials put them, and those tagged 2 moved as one body. The undoped stacks' and crystalline oxides' values were calculated beforehand in the DFT code, with the same PAW files. A threshold shift is the vacuum step of a blank, which is the same stack with a layer of HfO₂, less this stack's.", "check_against_measurements": "This method missed its check: for six elements, differences between mean shifts were 0.32 V off, where 0.25 was allowed and predicting no change gives 0.44. That supports a large change's direction, and not its size. The other quantities are unchecked. Measured with Sc alone, in other stacks: −0.05 V for a whole film of its oxide, with fixed charge taken out (Adachi et al., ECS Transactions 11(4), 157, 2007).", "limits": "There is no silicon channel, gate metal or fixed charge, and the layer was put at the interface by hand. The potentials have no explicit long-range electrostatics. PET-MAD's energies favour large dipoles more than r²SCAN's do, so it probably exaggerates differences between layers. The slab's free faces can set its gap. The melt's height is fixed by an assumed volume for each oxide, which the added thickness mostly repeats.", "note": "This is one small glass. Its step scatters from glass to glass by 0.6 to 1.2 V, depending on the layer, so only the mean of many is a prediction. A state's shares are as the DFT code divides it among the atoms, and another division would give other shares.", "zero_of_the_shifts": "The blank only adds HfO₂ to HfO₂, which should shift nothing, yet its vacuum step lies 0.26 ± 0.05 V from that of the stack with no layer, for an unknown cause. So the zero of these shifts is unsure by about that much, and those from the blank were mostly more negative than the measured ones.", "threshold_shift_of_all_cells_V": {"mean": -0.277, "standard_error": 0.072, "cells": 128, "mean_from_the_stack_with_no_layer": -0.012}, "r2SCAN": {"vacuum_step_hafnia_less_silica_eV": -1.505, "slab_gap_eV": 4.341, "highest_filled_state_shares": {"Si": 0.0, "O": 0.94, "Hf": 0.02, "Sc": 0.03, "Mg": 0.01}, "lowest_empty_state_shares": {"Si": 0.0, "O": 0.4, "Hf": 0.59, "Sc": 0.01, "Mg": 0.0}, "threshold_shift_V": 0.132, "largest_force_left_eV_per_angstrom": 0.085, "dopants": {"Mg": {"effective_coordination_number": 4.15, "oxygen_bond_angstrom": 2.027, "share_of_its_oxygens_on_Si": 0.64, "share_of_its_oxygens_on_Hf": 0.43}, "Sc": {"effective_coordination_number": 5.26, "oxygen_bond_angstrom": 2.131, "share_of_its_oxygens_on_Si": 0.47, "share_of_its_oxygens_on_Hf": 0.63}}, "Si_O_Si_bridges": 41, "oxygens_on_one_Si": 14, "O_O_bonds": 0}, "structure_from_the_learned_potentials": {"cell_angstrom": [10.5, 10.5, 28.0], "elements": "Si Si Si O Si O Si O O O O Si Si Si Si O O Si O Si Si O O Si O Si O O Si O O Si O Si O Si Si O Si Si Si O O O O O O O O Si O O O O Si O O O O O O O O O O O O O O O O O O Hf Hf O O O O O O O O O Hf O O O O O O O O Hf O O O Hf O Hf O O Hf O Hf Hf Hf O O O Hf O O Hf Hf O O Hf O O Hf Hf O O O Hf Hf O O Hf Hf O Hf O O O O Hf Hf O O Hf O O Sc Mg O O O O O Sc O O Mg Mg Sc O Mg O O Sc", "tags": "101111000111011101011101101001101000010001110000010101001001000001010111211112112111222122212111221211221122222222112222112121111211212112121221111111111111111111", "positions_angstrom": [[3.211, 6.227, 13.217], [4.583, 10.281, 6.063], [4.493, 6.064, 10.462], [0.972, 0.943, 11.101], [6.573, 9.132, 13.548], [8.262, 3.916, 10.035], [7.96, 3.932, 8.449], [3.571, 0.845, 5.305], [2.392, 4.998, 7.567], [3.894, 5.246, 14.336], [5.714, 6.785, 9.639], [8.333, 7.184, 12.036], [2.43, 1.911, 5.822], [2.611, 1.073, 11.158], [4.726, 2.93, 10.463], [3.069, 0.504, 9.71], [4.439, 0.126, 7.666], [0.615, 4.455, 13.079], [9.932, 1.533, 7.322], [8.681, 4.224, 11.567], [10.145, 0.077, 10.702], [4.18, 6.594, 11.963], [4.771, 2.489, 8.844], [0.789, 1.634, 14.383], [4.92, 4.518, 10.554], [3.667, 1.329, 8.468], [3.156, 6.313, 9.624], [2.744, 3.464, 5.394], [8.448, 7.494, 6.62], [6.417, 0.012, 12.773], [1.166, 0.085, 14.01], [3.612, 7.319, 6.35], [1.838, 5.463, 12.772], [7.721, 10.218, 5.882], [0.664, 5.128, 5.702], [2.115, 6.365, 8.399], [6.062, 6.389, 8.089], [8.258, 3.014, 12.55], [2.249, 4.91, 5.943], [8.604, 1.15, 8.175], [9.87, 1.815, 5.718], [3.211, 2.611, 11.091], [3.365, 0.345, 12.386], [8.948, 7.416, 10.535], [9.361, 3.34, 5.38], [0.924, 1.578, 5.253], [7.606, 2.42, 7.99], [9.434, 7.773, 7.898], [8.337, 8.736, 5.58], [10.052, 7.768, 9.388], [4.711, 6.505, 7.229], [5.785, 2.138, 11.365], [7.852, 10.403, 7.494], [9.27, 10.372, 12.052], [9.651, 4.77, 6.124], [9.295, 4.494, 7.697], [0.726, 6.658, 9.207], [6.132, 10.405, 5.536], [3.072, 6.178, 5.294], [7.979, 5.6, 12.066], [4.128, 8.732, 5.764], [7.008, 7.414, 7.314], [8.808, 6.131, 5.79], [6.715, 4.896, 8.078], [2.352, 7.602, 7.36], [0.082, 9.254, 9.851], [8.712, 0.802, 5.138], [2.818, 7.594, 14.028], [2.51, 1.845, 7.449], [9.011, 0.904, 9.754], [6.964, 7.984, 12.442], [10.305, 4.347, 11.677], [8.669, 1.707, 22.788], [3.639, 6.861, 18.683], [8.263, 0.114, 18.675], [10.043, 6.626, 17.173], [4.739, 10.345, 16.952], [8.639, 3.458, 20.834], [9.684, 1.562, 14.599], [1.907, 5.031, 16.112], [0.984, 8.693, 22.862], [7.486, 7.163, 16.645], [7.595, 5.152, 15.14], [2.235, 5.376, 18.834], [4.793, 5.195, 21.318], [8.672, 8.699, 22.798], [8.636, 10.446, 20.842], [10.075, 4.86, 14.273], [5.913, 3.448, 21.022], [3.423, 1.699, 22.8], [8.642, 6.957, 20.832], [4.314, 1.733, 19.097], [0.669, 6.951, 21.032], [3.522, 3.613, 18.73], [7.252, 1.754, 19.051], [1.751, 10.445, 17.924], [3.425, 8.69, 22.788], [7.383, 6.948, 22.414], [1.694, 2.987, 18.265], [10.049, 5.203, 21.319], [9.77, 3.358, 17.164], [6.71, 2.099, 14.604], [7.378, 3.453, 22.414], [3.39, 6.928, 20.84], [8.519, 7.004, 18.604], [3.628, 10.416, 18.59], [10.049, 8.698, 21.331], [3.384, 10.452, 20.843], [3.384, 3.439, 20.834], [3.423, 5.186, 22.794], [10.05, 1.7, 21.326], [0.982, 1.701, 22.856], [0.98, 5.201, 22.852], [7.38, 10.45, 22.422], [6.427, 9.033, 16.469], [9.949, 8.527, 19.09], [0.661, 3.45, 21.036], [2.134, 10.446, 22.432], [6.234, 8.696, 22.846], [0.662, 10.448, 21.048], [8.308, 3.402, 18.688], [6.36, 5.304, 16.717], [6.228, 5.199, 22.843], [9.771, 10.448, 17.234], [8.67, 5.207, 22.785], [0.676, 4.876, 17.663], [5.719, 1.825, 16.267], [7.031, 3.313, 16.95], [9.806, 1.696, 19.196], [2.132, 6.942, 22.425], [0.505, 8.714, 17.334], [4.42, 8.68, 19.206], [4.792, 1.7, 21.324], [7.17, 0.33, 16.824], [6.23, 1.706, 22.847], [4.757, 6.655, 16.937], [7.332, 8.788, 18.51], [4.801, 8.694, 21.321], [0.451, 1.596, 17.481], [5.908, 10.449, 21.037], [9.778, 5.147, 19.231], [2.133, 3.446, 22.423], [5.915, 6.945, 21.023], [4.736, 5.186, 19.215], [9.691, 9.676, 14.032], [7.583, 1.267, 11.809], [7.353, 5.304, 18.484], [7.762, 9.186, 14.729], [2.303, 7.762, 17.386], [4.198, 1.906, 14.847], [4.448, 3.592, 16.862], [8.308, 3.229, 14.656], [1.534, 2.029, 15.784], [5.331, 8.912, 14.605], [3.071, 6.652, 15.784], [2.93, 9.546, 13.773], [9.165, 6.606, 15.1], [10.405, 8.441, 15.462], [5.056, 1.399, 13.118], [9.38, 7.58, 13.231], [1.309, 2.972, 13.506], [3.086, 3.541, 15.229]]}, "structure_after_r2SCAN": {"cell_angstrom": [10.5, 10.5, 28.0], "elements": "Si Si Si O Si O Si O O O O Si Si Si Si O O Si O Si Si O O Si O Si O O Si O O Si O Si O Si Si O Si Si Si O O O O O O O O Si O O O O Si O O O O O O O O O O O O O O O O O O Hf Hf O O O O O O O O O Hf O O O O O O O O Hf O O O Hf O Hf O O Hf O Hf Hf Hf O O O Hf O O Hf Hf O O Hf O O Hf Hf O O O Hf Hf O O Hf Hf O Hf O O O O Hf Hf O O Hf O O Sc Mg O O O O O Sc O O Mg Mg Sc O Mg O O Sc", "tags": "101111000111011101011101101001101000010001110000010101001001000001010111211112112111222122212111221211221122222222112222112121111211212112121221111111111111111111", "positions_angstrom": [[3.259, 6.18, 13.102], [4.583, 10.281, 6.063], [4.511, 6.084, 10.422], [0.974, 0.938, 11.058], [6.501, 9.06, 13.307], [8.248, 3.858, 10.024], [7.96, 3.932, 8.449], [3.571, 0.845, 5.305], [2.392, 4.998, 7.567], [4.025, 5.241, 14.205], [5.737, 6.801, 9.627], [8.284, 7.101, 11.917], [2.43, 1.911, 5.822], [2.614, 1.051, 11.122], [4.74, 2.945, 10.446], [3.056, 0.484, 9.679], [4.439, 0.126, 7.666], [0.665, 4.38, 12.93], [9.932, 1.533, 7.322], [8.718, 4.167, 11.533], [10.154, 0.061, 10.68], [4.227, 6.653, 11.902], [4.771, 2.489, 8.844], [0.879, 1.524, 14.201], [4.896, 4.533, 10.533], [3.667, 1.329, 8.468], [3.165, 6.335, 9.609], [2.744, 3.464, 5.394], [8.448, 7.494, 6.62], [6.407, -0.089, 12.486], [1.194, -0.034, 13.852], [3.612, 7.319, 6.35], [1.967, 5.293, 12.64], [7.721, 10.218, 5.882], [0.664, 5.128, 5.702], [2.115, 6.365, 8.399], [6.062, 6.389, 8.089], [8.394, 2.937, 12.522], [2.249, 4.91, 5.943], [8.604, 1.15, 8.175], [9.87, 1.815, 5.718], [3.24, 2.582, 11.084], [3.385, 0.29, 12.308], [8.894, 7.328, 10.43], [9.361, 3.34, 5.38], [0.924, 1.578, 5.253], [7.606, 2.42, 7.99], [9.434, 7.773, 7.898], [8.337, 8.736, 5.58], [10.05, 7.736, 9.372], [4.711, 6.505, 7.229], [5.84, 2.189, 11.322], [7.852, 10.403, 7.494], [9.28, 10.374, 12.028], [9.651, 4.77, 6.124], [9.295, 4.494, 7.697], [0.727, 6.636, 9.206], [6.132, 10.405, 5.536], [3.072, 6.178, 5.294], [7.974, 5.517, 12.029], [4.128, 8.732, 5.764], [7.008, 7.414, 7.314], [8.808, 6.131, 5.79], [6.715, 4.896, 8.078], [2.352, 7.602, 7.36], [0.078, 9.207, 9.879], [8.712, 0.802, 5.138], [2.746, 7.504, 13.897], [2.51, 1.845, 7.449], [9.03, 0.887, 9.739], [6.893, 7.864, 12.269], [10.336, 4.367, 11.54], [8.632, 1.603, 22.476], [3.621, 6.771, 18.418], [8.216, -0.017, 18.383], [10.016, 6.514, 16.909], [4.642, 10.223, 16.645], [8.602, 3.353, 20.521], [9.809, 1.454, 14.658], [1.958, 4.937, 15.872], [0.948, 8.589, 22.549], [7.461, 7.042, 16.354], [7.598, 5.018, 14.913], [2.2, 5.276, 18.551], [4.757, 5.091, 21.006], [8.636, 8.595, 22.485], [8.6, 10.342, 20.529], [10.167, 4.816, 14.141], [5.877, 3.344, 20.709], [3.387, 1.595, 22.488], [8.605, 6.853, 20.52], [4.256, 1.626, 18.762], [0.632, 6.847, 20.72], [3.449, 3.512, 18.429], [7.221, 1.652, 18.754], [1.672, 10.36, 17.62], [3.388, 8.586, 22.476], [7.346, 6.844, 22.102], [1.612, 2.887, 17.961], [10.012, 5.099, 21.007], [9.714, 3.282, 16.803], [6.801, 1.86, 14.415], [7.341, 3.348, 22.102], [3.353, 6.824, 20.528], [8.473, 6.88, 18.304], [3.552, 10.315, 18.276], [10.012, 8.594, 21.018], [3.347, 10.348, 20.531], [3.348, 3.335, 20.522], [3.386, 5.082, 22.482], [10.013, 1.596, 21.014], [0.946, 1.597, 22.544], [0.943, 5.097, 22.54], [7.344, 10.346, 22.11], [6.326, 8.856, 16.221], [9.897, 8.425, 18.814], [0.625, 3.346, 20.723], [2.097, 10.342, 22.119], [6.197, 8.592, 22.533], [0.626, 10.344, 20.736], [8.293, 3.286, 18.394], [6.308, 5.188, 16.425], [6.191, 5.095, 22.531], [9.699, 10.32, 16.938], [8.633, 5.103, 22.472], [0.653, 4.765, 17.363], [5.731, 1.693, 16.039], [7.06, 3.184, 16.629], [9.773, 1.609, 18.854], [2.096, 6.838, 22.112], [0.478, 8.626, 17.096], [4.384, 8.598, 18.914], [4.756, 1.596, 21.011], [7.075, 0.154, 16.62], [6.194, 1.601, 22.535], [4.797, 6.688, 16.688], [7.287, 8.639, 18.244], [4.764, 8.59, 21.009], [0.367, 1.498, 17.088], [5.872, 10.345, 20.725], [9.75, 5.012, 18.927], [2.096, 3.342, 22.11], [5.878, 6.841, 20.711], [4.692, 5.082, 18.908], [9.657, 9.624, 13.948], [7.617, 1.261, 11.761], [7.313, 5.176, 18.18], [7.646, 9.102, 14.525], [2.281, 7.684, 17.159], [4.26, 1.868, 14.624], [4.493, 3.567, 16.611], [8.337, 3.095, 14.663], [1.686, 1.953, 15.556], [5.201, 8.886, 14.306], [3.06, 6.589, 15.602], [3.051, 9.434, 13.665], [9.156, 6.498, 14.879], [10.396, 8.323, 15.246], [5.09, 1.292, 12.94], [9.33, 7.544, 13.083], [1.281, 2.853, 13.283], [3.159, 3.5, 14.977]]}, "run_times": ["melt and quench of 2 cells with the learned potential PET-MAD, 64 runs (162 atoms): 2,001 to 4,975 s each on 4 vCPUs (AMD EPYC, Intel Xeon).", "r²SCAN relaxation, 128 runs (162 atoms): 108 to 693 s each on 16 vCPUs (AMD EPYC, Intel Xeon).", "HSE06 single point, 4 runs (162 atoms): 415 to 692 s each on 16 vCPUs (AMD EPYC)."]}